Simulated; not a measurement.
{"what": "The least recoil energy that knocks Si(SiH)F₂ off a surface, as in sputtering and in the ion step of plasma atomic layer etching", "surface": "Si(111), with one H on each top Si atom, then modified (added HF: 2 in the cell, or 1.7 per nm²)", "kick": "It's given to the group Si(SiH)F₂, led by its Si, along the outward normal. All its atoms get the same velocity, whereas a real collision usually hits one. Of a recoil of the Si alone, only 30% would be the motion of the group as a whole, so its threshold could be quite different.", "series": "Other records change the material, its ending, the modifier, its coverage, the kicked atoms or the angle.", "method": "Born–Oppenheimer molecular dynamics in plane-wave PAW DFT, with r²SCAN in VASP, a cutoff of 400 eV and no dipole correction. It has a shifted 2×2 mesh, Gaussian smearing of 0.08 eV, whose free energy it follows, and the PAW files F, H and Si.", "search": "The kicked atoms are given one common velocity, and the rest start still, at 0 K. Velocity Verlet moves them on VASP's forces, with no thermostat and a time step that keeps each move under about 0.1 Å. As bonds stretch, the electrons are solved again from spin-polarised starts, and a lower state is taken. A trial near the threshold then goes back to about where that state became the lower. The energy that it still gains is added to the outward motion of the kicked atoms and their ligands. A trial ends once the leading atom has turned back, or has come clear, with whatever it carries, by 2.5 Å more than the covalent radii's sum and at least 4 Å, or by 0.8 Å less once it's over the whole slab and pulled by under 0.2 eV/Å. One that does neither in 1.6 ps or 700 steps, or that nears the slab's next image, counts as not leaving. One that is clear counts as leaving if it has energy to spare. That is its kinetic energy along the normal, less the binding that remains and the numerical drift of the total energy, of which a hot molecule, or one with atoms that weren't kicked, is charged only its rise's share. The binding comes from the slab and the fragment calculated apart, each neutral and as it stands. Kicks are tried until one that takes it off and one that doesn't lie within 6%. That assumes that a stronger kick never does less, which can fail where the atom runs into others or can take them with it. Where that seemed likely, a weaker kick was tried too.", "limits": "This is one site and one direction, and counts only the first flight. What leaves is taken to be neutral, and the electrons stay in their lowest state that was found. Their total spin is free to change, which a real flight may be too quick for, and would then cost more. There are no vibrations, which would spread the threshold, and no spin–orbit coupling, which would lower it for a heavy open-shell atom. It isn't the ion energy at which sputtering begins, since an ion passes on only part of its energy, and that has to be turned outwards.", "check_against_measurements": "Three thresholds in r²SCAN were checked against electron-beam damage. A threshold's largest part is the energy to free an atom, which was checked by 24 elements' cohesive energies, without zero-point or spin–orbit terms. In r²SCAN those are a mean of 0.36 eV (6%) off, and the differences between elements 0.51 eV (25%), of which 94% have the right sign. The three thresholds meet the marks that were set beforehand, but those differences miss theirs, of 20%, so a comparison between elemental solids is rough. Si's own cohesive energy is 4.67 eV, 0.2% over its sublimation enthalpy at 298 K (CODATA, 1989). Its bonds to other elements weren't checked.", "slab": "F₂H₂₀Si₅₄, over 115 Å². The slab was cut from the bulk crystal, with 3 bilayers and an H-capped back. The lowest bilayer and its H are held. The modified layer is the lowest, in r²SCAN+rVV10 in our DFT code, of those that learned potentials proposed after 3,747 trial structures. A plasma leaves a layer that is less ordered, and often thicker. Its lattice is r²SCAN+rVV10's, from our DFT code. Its free atoms were relaxed in r²SCAN in VASP, to a largest force of 0.02 eV/Å.", "threshold_in_r²SCAN": {"eV": 24.3, "between_eV": [23.71, 24.88], "found": "as the middle of those two kicks, to within 2.4%", "the_Si_leaves_just_above_it_as": "SiF₂(SiH), so stretched that it may come apart", "ratio_to_the_frozen_removal_energy": 3.41}, "doubts": ["Some of these results are doubtful; see the notes after them."], "the_kicked_atoms": {"about": "In r²SCAN, before the kick. Bonds are judged by distance, up to 1.25 times the covalent radii's sum, but none is counted between a compound's cations, and only one for an H on a non-metal. Bader's charges scatter by about 0.1 e between like atoms, and divide a bond between the host's own atoms unreliably.", "kicked_mass_Da": 95.2, "depth_of_the_Si_under_the_highest_atom_Å": 2.98, "bonds_to_the_rest_Å": {"Si–Si": [2.35, 2.35, 2.35]}, "bonds_within_the_group_Å": {"Si–Si": [2.33], "Si–F": [1.6, 1.6], "Si–H": [1.48]}, "Bader_charges_e": {"the_kicked_Si": 0.13, "the_whole_group": -0.12, "mean_of_the_atoms_that_hold_it": {"Si": -0.05}}, "the_slab's_gap_on_these_k_points_eV": 1.53}, "frozen_removal_energy": {"about": "The energy to take the kicked atoms far away with every atom frozen, theirs and the slab's, as single points on the r²SCAN structure. The slab and the free atoms are each neutral, and each the lowest that a few starting spins led to. The other methods start from r²SCAN's electronic states, and only rVV10 has long-range dispersion. Nothing relaxes, so it's more than a desorption energy.", "eV": {"r²SCAN": 7.12, "r²SCAN+rVV10": 7.41, "PBEsol": 6.96, "RPBE": 6.1, "HSE06": 7.18}, "the_methods": "agree that it costs energy", "spread_eV": 1.31, "spread_%_of_r²SCAN's": 18.4, "moments_in_r²SCAN_μB": {"free Si(SiH)F₂": 1, "the slab that is left": 0.0}, "note": "A level of the slab's is partly filled, by the smearing or at only some k-points, so its moment isn't an isolated vacancy's."}, "trials_in_r²SCAN": [{"kick_eV": 10.27, "outcome": "the Si turned back", "kicked_atoms_that_tore_off_the_Si": ["SiHF₂"], "others_that_flew_clear_and_were_taken_out": ["SiF₂H, with 4.26 eV along the normal"], "after_fs": 72, "steps_calculated": 48, "highest_rise_of_the_group's_centre_Å": 1.92, "gained_by_changes_of_spin_state_eV": 0.02, "drift_of_the_total_energy_%_of_the_kick": 0.6}, {"kick_eV": 12.84, "outcome": "the Si turned back", "kicked_atoms_that_tore_off_the_Si": ["SiHF₂"], "others_that_flew_clear_and_were_taken_out": ["SiF₂H, with 6.16 eV along the normal"], "after_fs": 68, "steps_calculated": 47, "highest_rise_of_the_group's_centre_Å": 2.14, "gained_by_changes_of_spin_state_eV": 0.03, "drift_of_the_total_energy_%_of_the_kick": 0.4}, {"kick_eV": 16.05, "outcome": "the Si turned back", "kicked_atoms_that_tore_off_the_Si": ["SiHF₂"], "others_that_flew_clear_and_were_taken_out": ["SiF₂H, with 8.5 eV along the normal"], "after_fs": 66, "steps_calculated": 50, "highest_rise_of_the_group's_centre_Å": 2.47, "gained_by_changes_of_spin_state_eV": 0.01, "drift_of_the_total_energy_%_of_the_kick": 0.5}, {"kick_eV": 16.93, "outcome": "the Si turned back", "kicked_atoms_that_tore_off_the_Si": ["SiHF₂"], "others_that_flew_clear_and_were_taken_out": ["SiF₂H, with 9.11 eV along the normal"], "after_fs": 65, "steps_calculated": 49, "highest_rise_of_the_group's_centre_Å": 2.63, "gained_by_changes_of_spin_state_eV": 0.03, "drift_of_the_total_energy_%_of_the_kick": 0.5}, {"kick_eV": 20.52, "outcome": "the Si turned back", "kicked_atoms_that_tore_off_the_Si": ["SiHF₂"], "others_that_flew_clear_and_were_taken_out": ["SiF₂H, with 11.44 eV along the normal"], "after_fs": 66, "steps_calculated": 56, "highest_rise_of_the_group's_centre_Å": 2.99, "gained_by_changes_of_spin_state_eV": 0.02, "drift_of_the_total_energy_%_of_the_kick": 0.4}, {"kick_eV": 22.6, "outcome": "the Si turned back", "kicked_atoms_that_tore_off_the_Si": ["SiHF₂"], "others_that_flew_clear_and_were_taken_out": ["SiF₂H, with 12.5 eV along the normal"], "after_fs": 89, "steps_calculated": 71, "highest_rise_of_the_group's_centre_Å": 3.35, "gained_by_changes_of_spin_state_eV": 0.07, "drift_of_the_total_energy_%_of_the_kick": 0.4}, {"kick_eV": 23.71, "outcome": "Si comes clear, but would fall back", "kicked_atoms_that_tore_off_the_Si": ["SiHF₂"], "others_that_flew_clear_and_were_taken_out": ["SiF₂H, with 12.74 eV along the normal"], "after_fs": 132, "steps_calculated": 91, "highest_rise_of_the_group's_centre_Å": 3.73, "drift_of_the_total_energy_%_of_the_kick": 0.4}, {"kick_eV": 24.88, "outcome": "SiF₂(SiH) leaves, and is so stretched that it may come apart", "after_fs": 94, "steps_calculated": 76, "highest_rise_of_the_group's_centre_Å": 4.23, "kinetic_energy_along_the_normal_eV": 13.66, "binding_that_remains_eV": 0.09, "spare_eV": 13.45, "gained_by_changes_of_spin_state_eV": 0.07, "drift_of_the_total_energy_%_of_the_kick": 0.5}], "the_slowest_flight_that_left": {"about": "In r²SCAN, after the kick of 24.88 eV. The rise, the kinetic energy and the pull are along the normal, for the centre of mass of the kicked atoms with any ligands that hung on them, less any that have broken away. Their moment is that within the PAW spheres, which hold only part of it. Rows are left out where a bonded atom had swung too far from the leading one to be counted.", "columns": ["fs", "rise_Å", "kinetic_energy_eV", "the_cell's_potential_energy_eV", "pull_back_eV_per_Å", "moment_μB"], "rows": [[7.59, 0.54, 23.98, 0.89, 3.2, 0.0], [15.17, 1.05, 21.81, 2.75, 4.82, 0.0], [22.83, 1.55, 19.4, 4.6, 4.9, 0.0], [30.54, 2.02, 17.27, 6.2, 3.85, 0.0], [39.55, 2.54, 15.98, 7.29, 2.11, 0.5], [48.66, 3.05, 15.03, 8.24, 1.52, 0.43]], "hardest_pull_eV_per_Å": 4.99, "at_a_rise_of_Å": 1.39, "as_SiF₂(SiH)_comes_clear": {"angle_from_the_normal_deg": 0, "kinetic_energy_of_its_sideways_motion_eV": 0.0, "kinetic_energy_of_its_rotation_and_vibration_eV": 0.64, "kinetic_energy_of_the_slab_eV": 0.23, "largest_move_of_an_atom_of_the_slab_Å": 0.43}}, "tests_of_the_method": {"The frozen removal energy in r²SCAN on a Γ-centred 3×3 mesh": {"eV": 7.12, "difference_eV": 0.0, "difference_%": -0.1}}, "structure": {"about": "In Å, with atoms counted from 0.", "cell": [[11.531, 0.0, 0.0], [-5.766, 9.986, 0.0], [0.0, 0.0, 25.5]], "symbols": ["Si", "Si", "Si", "Si", "Si", "Si", "Si", "Si", "Si", "Si", "Si", "Si", "Si", "Si", "Si", "Si", "Si", "Si", "H", "H", "H", "H", "H", "H", "H", "H", "H", "Si", "Si", "Si", "Si", "Si", "Si", "Si", "Si", "Si", "Si", "Si", "Si", "Si", "Si", "Si", "Si", "Si", "Si", "Si", "Si", "Si", "Si", "Si", "Si", "Si", "Si", "Si", "Si", "Si", "Si", "Si", "Si", "Si", "Si", "Si", "Si", "F", "H", "H", "H", "H", "H", "H", "F", "H", "H", "H", "H", "H"], "positions": [[1.922, 7.767, 3.496], [5.766, 1.11, 3.496], [3.844, 4.438, 3.496], [5.766, 7.767, 3.496], [9.609, 1.11, 3.496], [7.687, 4.438, 3.496], [-1.922, 7.767, 3.496], [1.922, 1.11, 3.496], [0.0, 4.438, 3.496], [0.0, 6.658, 4.28], [3.844, 0.0, 4.28], [1.922, 3.329, 4.28], [3.844, 6.658, 4.28], [7.687, 0.0, 4.28], [5.766, 3.329, 4.28], [-3.844, 6.658, 4.28], [0.0, 0.0, 4.28], [-1.922, 3.329, 4.28], [1.922, 7.767, 2.0], [5.766, 1.11, 2.0], [3.844, 4.438, 2.0], [5.766, 7.767, 2.0], [9.609, 1.11, 2.0], [7.687, 4.438, 2.0], [-1.922, 7.767, 2.0], [1.922, 1.11, 2.0], [0.0, 4.438, 2.0], [3.845, 6.658, 6.625], [7.687, 0.001, 6.625], [5.766, 3.329, 6.633], [-3.844, 6.658, 6.634], [-5.765, 9.986, 6.63], [-1.923, 3.329, 6.633], [-0.002, 6.658, 6.625], [3.843, 0.0, 6.63], [1.922, 3.329, 6.63], [1.922, 5.549, 7.41], [0.001, 8.877, 7.413], [3.845, 2.22, 7.416], [5.765, 5.549, 7.422], [3.843, 8.877, 7.413], [7.688, 2.217, 7.421], [-1.92, 5.549, 7.421], [-3.843, 8.875, 7.421], [-0.001, 2.22, 7.416], [5.654, 5.616, 9.768], [3.843, 8.877, 9.763], [7.687, 2.089, 9.765], [-1.81, 5.615, 9.767], [-3.844, 8.866, 9.774], [-0.01, 2.224, 9.767], [1.922, 5.552, 9.758], [0.0, 8.877, 9.763], [3.852, 2.224, 9.767], [3.806, 4.441, 10.538], [1.922, 7.769, 10.531], [5.749, 1.077, 10.546], [9.626, 1.077, 10.546], [5.744, 7.8, 10.549], [13.451, 1.132, 12.838], [0.039, 4.441, 10.539], [-1.901, 7.8, 10.55], [1.922, 1.112, 10.508], [3.196, 0.334, 13.383], [7.686, 3.432, 10.363], [3.854, 11.061, 12.037], [1.923, 7.766, 12.025], [3.798, 4.446, 12.032], [-2.97, 4.941, 10.368], [5.736, 7.794, 12.041], [12.168, 0.345, 13.382], [6.814, 4.942, 10.369], [5.754, 1.075, 12.037], [1.926, 2.459, 13.487], [-1.892, 7.793, 12.041], [0.046, 4.446, 12.033]], "held_atoms": [0, 1, 2, 3, 4, 5, 6, 7, 8, 9, 10, 11, 12, 13, 14, 15, 16, 17, 18, 19, 20, 21, 22, 23, 24, 25, 26], "kicked_atoms": [62, 59, 63, 70, 73], "direction_of_the_kick": [0, 0, 1], "moves_of_over_0.2_Å_by_the_end_of_the_trial_at_24.88_eV": {"Si 38": [-0.05, -0.02, 0.33], "Si 43": [0.0, 0.05, 0.34], "Si 44": [0.06, -0.03, 0.32], "Si 49": [-0.04, 0.32, 0.28], "Si 50": [0.28, -0.15, 0.26], "Si 53": [-0.3, -0.11, 0.28], "Si 59": [0.01, -0.2, 5.91], "Si 62": [-0.02, -0.04, 3.92], "F 63": [-0.02, 0.16, 6.28], "F 70": [0.03, 0.17, 6.28], "H 73": [0.01, -0.04, 5.18]}}, "notes_on_the_results": {"doubts": ["A kick of 10.27 eV already tears SiHF₂ off the Si, which stays. So the kick that the Si needs doesn't show how strongly it's held."]}, "run_times": ["r²SCAN relaxation in VASP (76 atoms): 378 s on 32 vCPUs (AMD EPYC).", "single point in VASP (r²SCAN), 6 runs (71 to 76 atoms): 74 to 436 s each on 32 vCPUs (AMD EPYC, Intel Xeon).", "single points of a free atom or molecule in VASP, in several spin states (r²SCAN), 3 runs (1 to 5 atoms): 33 to 92 s each on 16 vCPUs (AMD EPYC).", "a leg of a r²SCAN trajectory in VASP, 13 runs (76 atoms): 1,135 to 4,758 s each on 32 vCPUs (AMD EPYC, Intel Xeon).", "single points in VASP (r²SCAN, r²SCAN+rVV10, PBEsol, RPBE), 2 runs (71 to 76 atoms): 113 to 147 s each on 32 vCPUs (Intel Xeon).", "single points of a free atom or molecule in VASP, in several spin states (r²SCAN, r²SCAN+rVV10, PBEsol, RPBE) (5 atoms): 202 s on 16 vCPUs (AMD EPYC).", "r²SCAN single point in VASP, with Bader's charges by critic2 (76 atoms): 100 s on 32 vCPUs (AMD EPYC).", "single points in VASP (r²SCAN, HSE06), 2 runs (71 to 76 atoms): 740 to 948 s each on 32 vCPUs (AMD EPYC).", "single points of a free atom or molecule in VASP, in several spin states (r²SCAN, HSE06) (5 atoms): 73 s on 16 vCPUs (Intel Xeon)."]}